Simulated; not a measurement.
{"formula": "CaMnCl4", "space_group": "P2/m", "property": "band gap", "method": {"name": "HSE06, without phonons or spin–orbit coupling", "program": "dft"}, "notes": ["Whether the gap is direct is judged in the zone of the magnetic cell, which is twice as large as the crystal's primitive cell and folds its bands.", "Excitations within a partly filled d shell can absorb light far below this gap.", "The remaining notes are on the crystal's structure and ground state.", "r²SCAN+U+rVV10 can choose the wrong magnetic order, or give one to a crystal that really has none."], "caution": "The crystal's structure or ground state is in some doubt; see the notes after the results.", "values": {"band_gap_eV": 5.14, "gap_type": "direct", "least_direct_gap_eV": 5.14, "sizes_of_the_largest_moments_within_atomic_spheres_μB": {"Mn": 4.52}}, "structure": {"cell": {"a": 5.808, "b": 3.864, "c": 6.716, "beta": 90.28}, "sites": [["Ca", "1a", 0, 0, 0], ["Mn", "1f", 0, 0.5, 0.5], ["Cl", "2m", 0.2374, 0, 0.3507], ["Cl", "2n", 0.2468, 0.5, 0.8156]], "relaxed_in": "r²SCAN+U+rVV10 (U = 1.7 eV on Mn)", "starting_structure": "a calculated one from the Alexandria database"}, "ground_state": {"method": "r²SCAN+U+rVV10", "program": "dft", "energy_above_hull_meV_per_atom": 33, "band_gap_eV": 4.34, "magnetic_order": "antiferromagnetic", "kind_of_order_is_decided_in_this_method": false}, "notes_on_the_results": {"notes": ["The remaining notes are on the crystal's structure and ground state.", "The magnetic order is undecided, since the lowest states are too close to rank with confidence.", "The gap depends on the order: in r²SCAN+U+rVV10 and on the same k-points, another state, with a net moment of 5.0 μB per formula unit, has a gap that is 0.11 eV narrower."], "on_the_method": {"known_error": "We have no test on such salts of divalent manganese, and in our tests on ten ionic halides without moments, to which it gave 4 to 6 eV, HSE06 was 1.1 to 2.6 eV narrower than the measured band gap."}}, "run_times": {"this_property": ["HSE06 single point with band energies (12 atoms, 30 k-points, bands at 7 k-points, spin-polarised): 29 s on 16 vCPUs (Intel Xeon)."]}}